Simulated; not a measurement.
{"formula": "Ca2MgAl3", "space_group": "R-3m", "property": "orbital make-up of the electronic states", "method": {"name": "r²SCAN, with Löwdin's projections of the states", "program": "our DFT code", "known_error": "In our tests on 61 crystals, our DFT code and VASP agreed within 0.05 eV on a centre and 1 point on a share nine times in ten, but another choice of orbitals often changes a share by 10 to 60% of itself, and typically moves a centre by 0.1 eV, or by 0.3 for an early metal's d and 0.7 for a metal's p."}, "notes": ["Our DFT code projects the states on free atoms' orbitals, made orthogonal by Löwdin's method, and our own script averages over energy, so counts and shares are approximate.", "A shell's centre is the mean energy of the middle 80% of its filled states, over all its element's atoms, and its marks are the means around their 10% and 90% points. Its count includes its share of the bonds, so a formally empty shell has one too.", "Energies are from the Fermi level, and states are counted down to −17 eV. A shell may have gaps between its marks, so its centre is a mean and needn't be a level. Weight in a distant band can pull a mark far out, and the centre too.", "Densities of states are of both spins, and are converged to about 5%, except beside narrow peaks and in dips. Those at the Fermi level are averaged over about 0.1 eV, so beside a steep edge they take in its tail.", "The rest of the states lies in shells that aren't named, such as most elements' outer s, or in no orbital, as between the atoms. Most metals' empty p shells aren't projected on, so their neighbours' counts and shares take in part of that weight.", "The empty d shell of Ca is projected on for the shares, and not for the counts.", "The d shell of Ca is wide enough to take in part of the neighbours' states, so its weight at the Fermi level can be too high."], "values": {"filled_shells": {"Al 3p": {"electrons_per_atom": 2.9, "centre_eV": -2.41, "lower_mark_eV": -5.8, "upper_mark_eV": -0.5}}, "states_at_the_fermi_level_per_eV_per_atom": 0.49, "mean_states_per_eV_per_atom_in_ranges_from_the_fermi_level": {"−1.5 to 0 eV": 0.49, "−0.3 to 0 eV": 0.49, "0 to 0.3 eV": 0.49, "0 to 1.5 eV": 0.45}, "shares_at_the_fermi_level_percent": {"Al 3p": 48, "Ca 3d": 32, "the rest": 20}, "states_at_the_fermi_level_per_eV_per_atom_of_its_element": {"Ca 3d": 0.47, "Al 3p": 0.47}}, "structure": {"cell": {"a": 5.782, "c": 14.069}, "sites": [["Ca", "6c", 0, 0, 0.3774], ["Mg", "3a", 0, 0, 0], ["Al", "9d", 0.5, 0, 0.5]], "relaxed_in": "r²SCAN", "starting_structure": "a calculated one from the Alexandria database"}, "ground_state": {"method": "r²SCAN", "program": "our DFT code", "energy_above_hull_meV_per_atom": 25, "magnetic_order": "none"}, "notes_on_the_results": {"notes": ["Within 1.5 eV of the Fermi level the density of states, per eV and atom and averaged over about 0.1 eV, is highest (0.59) at the lower end of that range. Within 1.5 eV of the Fermi level it is lowest (0.28) at the upper end of that range."]}, "run_times": {"this_property": ["Our DFT code, r²SCAN single point with density of states, 2 runs (6 atoms, 8×8×8 k-mesh, 14×14×14 k-mesh for the density of states): 6 to 11 s each on 16 vCPUs (AMD EPYC).", "Of these, the runs added for the analysis of the shells (methods run: r²SCAN) used 2.9 vCPU-minutes.", "Of these, the runs added for the analysis of the Fermi level (methods run: r²SCAN) used 96 vCPU-seconds.", "A calculation may also rest on runs that weren't added for it."]}}